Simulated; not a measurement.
{"formula": "LaPt2Si2", "space_group": "P4/nmm", "property": "optical response and colour of a metal", "method": {"name": "r²SCAN", "program": "dft", "known_error": "In our tests on 21 metals, its reflectance near 633 nm missed the measured one by 4 percentage points in the median, but by 19 to 28 in copper, TiN and AuAl₂, and in an earlier test by 38 in VN."}, "notes": ["The spectrum is that of independent particles, without local fields or spin–orbit coupling. The free electrons' damping isn't calculated, but taken as 0.1 eV. The transitions between bands are smeared by 0.1 eV, and their lifetimes, which would smooth peaks and dips, are left out.", "A reflectance is a flat surface's at normal incidence, and the colour is that of its mirror reflection in daylight. They and ε are means over polarisations. The film is free-standing and has that mean ε, and the sunlight is AM1.5G. The sphere is far smaller than the wavelength, and a value for a range is a mean over photon energy.", "r²SCAN misplaces the f levels of La, so the transitions from or to them are unreliable.", "The lowest plasmon is taken as the first energy at which ε₁ rises through zero with an ε₂ under 2, or under 5 if that zero is sharp. The strongest peak of energy loss can lie far higher. Over 8 eV ε₁ often grazes zero, so the plasmon can be many eV wide, and another zero could have counted. Its energy hasn't been tested against measurement."], "structure": {"origin_choice": 2, "cell": {"a": 4.31, "c": 9.849}, "sites": [["La", "2c", 0.25, 0.25, 0.2565], ["Pt", "2a", 0.75, 0.25, 0], ["Pt", "2c", 0.25, 0.25, 0.6197], ["Si", "2b", 0.75, 0.25, 0.5], ["Si", "2c", 0.25, 0.25, 0.8718]], "relaxed_in": "r²SCAN", "starting_structure": "a calculated one from the Materials Project"}, "values": {"unscreened_plasma_energy_of_free_electrons_eV": 4.6, "least_unscreened_plasma_energy_over_polarisations_eV": 2.46, "polarisation_of_plasmon_and_onset": "across c", "lowest_plasmon_eV": 16.37, "interband_onset_eV": null, "reflectance_percent": {"450 nm": 39, "550 nm": 42, "633 nm": 48, "650 nm": 48}, "permittivity_at_633_nm": {"ε1": -0.45, "ε2": 13}, "interband_ε2": {"0.5 eV": 50, "0.75 eV": 35, "1 eV": 33, "1.25 eV": 20, "1.5 eV": 14, "2 eV": 12, "3 eV": 12, "5 eV": 9.1}, "plasmonic_quality_−ε1/ε2_at_633_nm": 0.04, "colour_CIELAB": {"L*": 72, "a*": 4, "b*": 4, "C*": 6}, "sunlight_absorbed_by_an_opaque_piece_percent": 44, "daylight_through_a_10_nm_film_percent": 38, "width_of_hyperbolic_range_eV": 0.0, "absorption_of_a_small_sphere_in_water_um2_per_um3": {"400 to 700 nm": 19, "700 to 1350 nm": 7.9}, "mean_interband_ε2_from_800_to_2500_nm": 29}, "ground_state": {"method": "r²SCAN", "program": "dft", "energy_above_hull_meV_per_atom": 0, "magnetic_order": "none"}, "notes_on_the_results": {"notes": ["The free electrons' plasma energy is 4.60 eV (5.4 across c and 2.5 along c). The plasmon is given for light polarised across c, where the crystal conducts best. That polarisation's ε₁ first rises through zero at 1.73 eV, but with an ε₂ of 10 that is too damped to count as a plasmon. The lowest zero that is sharp, or has little loss, is the plasmon at 16.37 eV.", "Up to 8 eV, the mean ε₂ of the transitions between bands has a local peak of 11 at 4.5 eV. For light polarised across c, the ε₂ of the transitions between bands is already over 1 at 0.3 eV, the lowest energy that is looked at, so no onset is given. A clear window, in which it stays under 1 just above the plasmon, is looked for only where the plasmon lies under 5 eV.", "At 633 nm, by axis, ε is 1.4 + 14i across c and −4.1 + 11i along c. Depending on the polarisation, it reflects 46% across c and 53% along c, a contrast of 7 points.", "Between 0.5 and 5 eV, a small sphere of it in water absorbs with its most prominent peak at 3.42 eV, where its cross-section for each volume is 33 μm² per μm³ and ε is 0.20 + 7.6i for the polarisation that absorbs most. By 5 eV that cross-section has risen further, to 48. The sphere's plasmon needs ε₁ near −3.5 and a small ε₂.", "From 5.90 eV to 7.07 eV, ε₁ is negative for one polarisation and positive for another, and that is the widest of several such stretches. But to count as hyperbolic it has to be larger in size than ε₂ in both, and no such range is 0.05 eV wide. Within that stretch it comes nearest at 6.75 eV, where ε is 1.6 + 8.0i across c and −1.4 + 6.7i along c."]}, "run_times": {"this_property": ["r²SCAN single point with independent-particle optics (10 atoms, 294 k-points, 98 empty bands): 14 min on 4 vCPUs (AMD EPYC)."]}}